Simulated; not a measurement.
{"formula": "NaGaCr2O8", "space_group": "C2/m", "property": "refractive index and optical absorption", "method": {"name": "r²SCAN by independent particles, moved to HSE06's gap, without excitons, local fields, phonons or spin–orbit coupling", "program": "dft", "known_error": "In our tests on 54 crystals with direct gaps over 1.2 eV, it missed the refractive index measured below the gap by 3% on average, while Abbe numbers were about a quarter too high, and absorption near the edge was often only half the measured."}, "notes": ["The chromate ion also absorbs light below this gap, by an excitation within the ion, so the gap is no edge of absorption. The onsets and the Abbe number are then too high, and the index too low.", "The onsets share the error of HSE06's gap. We have no test on chromates, and in our tests on 35 oxides of other early transition metals with wide gaps, HSE06 lay 1.0 eV above the measured edge of absorption on average.", "Coordinates of k are in the reciprocal axes of the conventional cell.", "The remaining notes are on the crystal's structure and ground state.", "The gap in r²SCAN is typically 20 to 30% too narrow, by our tests."], "structure": {"cell": {"a": 8.435, "b": 5.461, "c": 6.819, "beta": 90.57}, "sites": [["Na", "2a", 0, 0, 0], ["Ga", "2c", 0, 0, 0.5], ["Cr", "4i", 0.3624, 0, 0.7254], ["O", "4i", 0.2295, 0, 0.5501], ["O", "4i", 0.281, 0, 0.934], ["O", "8j", 0.026, 0.2474, 0.294]], "relaxed_in": "r²SCAN", "starting_structure": "a calculated one from the Materials Cloud three-dimensional crystals database, as copied in the data set Massive Atomic Diversity"}, "values": {"refractive_index_at_long_wavelengths": 2.07, "electronic_permittivity": 4.27, "refractive_index_at_589_nm": 2.16, "refractive_index_at_589_nm_by_polarisation": {"at 22° from a": 2.12, "along b": 2.17, "at 22° from c": 2.18}, "birefringence_at_long_wavelengths": 0.06, "birefringence_at_589_nm": 0.065, "abbe_number": 15, "onset_of_direct_absorption_at_1_per_μm_eV": 3.69, "onset_above_band_gap_eV": 0.08, "onset_of_direct_absorption_at_10_per_μm_eV": 3.98, "direct_absorption_at_589_nm_per_μm": 0, "efficiency_of_an_ideal_solar_cell_0.5_μm_thick_by_direct_absorption_percent": 0.6}, "ground_state": {"method": "r²SCAN", "program": "dft", "energy_above_hull_meV_per_atom": 0, "magnetic_order": "none"}, "notes_on_the_results": {"notes": ["Every transition is moved up by 1.14 eV, which makes the least direct gap 3.68 eV, as in HSE06. The band gap in HSE06 is 3.61 eV, and without phonons nothing is absorbed between the two.", "The transition across r²SCAN's least direct gap, at the zone-boundary point k = (1, 0, 0), is weak: its Kane energy 2|p|²/m is 0.54 eV, as a mean over polarisations. The first transition at that point whose mean Kane energy is 1 eV or more lies 2.23 eV higher.", "Some polarisation reaches 1 per μm at 3.68 eV, and at 4.08 eV all of them do, a spread of 0.39 eV. The first polarisation lies at 39° from a and the last at 40° from c, 90° apart.", "Up to 11 eV, the mean ε₂, smoothed, has peaks of 6.1 at 4.9 eV and 6.7 at 6.6 eV."]}, "run_times": {"this_property": ["HSE06 single point with band energies (12 atoms, 75 k-points, bands at 8 k-points): 24 s on 16 vCPUs (AMD EPYC).", "r²SCAN single point with independent-particle optics, 2 runs (12 atoms, 100 k-points): 9 s (1 k-point for the optics, 29 empty bands) and 96 s (45 empty bands) on 4 vCPUs (AMD EPYC).", "Together these used 13 vCPU-minutes."]}}